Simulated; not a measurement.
{"material": "LuAlSi", "structure_type": "space group Cmcm", "space_group": "Cmcm (63)", "method": "Plane-wave PAW DFT, on a perfect, fully ordered crystal. r²SCAN, PBEsol and RPBE each relaxed it at 0 K within its space group, and searched its primitive cell for a lower electronic or magnetic state. Each keeps its own lattice. The main method is r²SCAN, whose lattice and moments any further method takes, with no such search. Spin–orbit coupling is left out unless it's named. The linearised Boltzmann equation was solved with harmonic phonons and their couplings from density-functional perturbation theory. It leaves out thermal expansion, anharmonicity, defects, and scattering by other electrons or by spins. A mean resistivity is that of the mean conductivity. A mean free path is the Fermi surface's ρλ over the resistivity, unless it's weighted by the current.", "lab_check": "This method missed its lab check. At room temperature the main method differed from the measured phonon-limited resistivities of 10 compounds by a factor of 1.6 on average (7 too low). Studies of one compound can differ by 70%. It differed from 16 less certain values, most of which include defects' resistance, by a factor of 1.9 on average (15 too low).", "conventional_cell_by_method": {"r²SCAN": {"a_A": 3.9441, "b_A": 9.9928, "c_A": 5.5839}, "PBEsol": {"a_A": 3.942, "b_A": 9.881, "c_A": 5.5557}, "RPBE": {"a_A": 3.9989, "b_A": 10.1195, "c_A": 5.6556}}, "primitive_cell_in_r²SCAN": {"vectors_A": [[1.972, -4.9964, 0.0], [1.972, 4.9964, 0.0], [0.0, 0.0, 5.5839]], "fractional_sites": [["Lu", 0.6949, 0.3051, 0.25], ["Lu", 0.3051, 0.6949, 0.75], ["Al", 0.0, 0.0, 0.0], ["Al", 0.0, 0.0, 0.5], ["Si", 0.3981, 0.6019, 0.25], ["Si", 0.6019, 0.3981, 0.75]]}, "by_method": {"r²SCAN": {"resistivity_uohm_cm": {"295 K": {"along a": 10.4, "along b": 25.6, "along c": 13.3, "mean": 14.2}, "373 K": {"along a": 13.6, "along b": 33.6, "along c": 17.5, "mean": 18.7}, "673 K": {"along a": 25.7, "along b": 63.3, "along c": 32.9, "mean": 35.3}}, "at_295_K": {"mean_free_path_nm": {"along a": 12.1, "along b": 11.8, "along c": 15.4}, "current_weighted_mean_free_path_nm": {"along a": 13.7, "along b": 12.4, "along c": 17.8}}, "on_the_0_K_Fermi_surface": {"electron_phonon_coupling": 0.271, "transport_coupling": {"along a": 0.281, "along b": 0.273, "along c": 0.257}, "log_mean_phonon_meV": 21.1, "squared_plasma_energy_eV2": {"along a": 29.3, "along b": 11.6, "along c": 20.7}}}, "PBEsol": {"resistivity_uohm_cm": {"295 K": {"along a": 11.2, "along b": 26.1, "along c": 14.5, "mean": 15.3}, "373 K": {"along a": 14.7, "along b": 34.1, "along c": 18.9, "mean": 20.0}, "673 K": {"along a": 27.9, "along b": 64.5, "along c": 35.4, "mean": 37.7}}, "at_295_K": {"mean_free_path_nm": {"along a": 11.1, "along b": 10.9, "along c": 14.1}, "current_weighted_mean_free_path_nm": {"along a": 12.5, "along b": 11.5, "along c": 16.1}}, "on_the_0_K_Fermi_surface": {"electron_phonon_coupling": 0.272, "transport_coupling": {"along a": 0.282, "along b": 0.272, "along c": 0.259}, "log_mean_phonon_meV": 20.4, "squared_plasma_energy_eV2": {"along a": 27.3, "along b": 11.4, "along c": 19.3}}}, "RPBE": {"resistivity_uohm_cm": {"295 K": {"along a": 11.6, "along b": 28.0, "along c": 15.4, "mean": 16.1}, "373 K": {"along a": 15.1, "along b": 36.5, "along c": 20.2, "mean": 21.0}, "673 K": {"along a": 28.5, "along b": 69.0, "along c": 37.6, "mean": 39.4}}, "at_295_K": {"mean_free_path_nm": {"along a": 10.8, "along b": 10.6, "along c": 13.8}, "current_weighted_mean_free_path_nm": {"along a": 12.3, "along b": 11.2, "along c": 16.0}}, "on_the_0_K_Fermi_surface": {"electron_phonon_coupling": 0.282, "transport_coupling": {"along a": 0.29, "along b": 0.282, "along c": 0.267}, "log_mean_phonon_meV": 19.8, "squared_plasma_energy_eV2": {"along a": 27.4, "along b": 11.1, "along c": 18.8}}}, "r²SCAN with spin–orbit coupling": {"resistivity_uohm_cm": {"295 K": {"along a": 10.5, "along b": 26.1, "along c": 13.6, "mean": 14.5}, "373 K": {"along a": 13.8, "along b": 34.2, "along c": 17.8, "mean": 19.0}, "673 K": {"along a": 26.1, "along b": 64.6, "along c": 33.5, "mean": 35.9}}, "at_295_K": {"mean_free_path_nm": {"along a": 11.9, "along b": 11.6, "along c": 15.3}, "current_weighted_mean_free_path_nm": {"along a": 13.5, "along b": 12.2, "along c": 17.6}}, "on_the_0_K_Fermi_surface": {"electron_phonon_coupling": 0.273, "transport_coupling": {"along a": 0.282, "along b": 0.275, "along c": 0.258}, "log_mean_phonon_meV": 21.0, "squared_plasma_energy_eV2": {"along a": 29.0, "along b": 11.4, "along c": 20.4}}}}, "mean_resistivity_at_295_K": {"range_across_methods_as_percent_of_their_mean": 12.0, "over_copper's_in_the_same_functional": {"r²SCAN": 8.59, "PBEsol": 9.42, "RPBE": 8.61, "r²SCAN with spin–orbit coupling": 8.74}}, "convergence_in_r²SCAN_at_295_K": {"meshes": {"electrons": [16, 16, 12], "phonons": [4, 4, 3], "scattering": [16, 16, 12]}, "compared_with": "only a scattering mesh of half the divisions", "largest_change_of_the_resistivity_along_an_axis_percent": 0.4}, "run_times": ["r²SCAN relaxation of the crystal, with a search for lower electronic states, in the DFT code (6 atoms): 143 s on 32 vCPUs (AMD EPYC 9755).", "PBEsol relaxation of the crystal, with a search for lower electronic states, in the DFT code (6 atoms): 166 s on 32 vCPUs (Intel Xeon).", "RPBE relaxation of the crystal, with a search for lower electronic states, in the DFT code (6 atoms): 72 s on 32 vCPUs (AMD EPYC).", "r²SCAN phonons and phonon-limited resistivity, in the DFT code (6 atoms): 2,426 s on 32 vCPUs (AMD EPYC 9755).", "PBEsol phonons and phonon-limited resistivity, in the DFT code, 2 runs (6 atoms): 567 to 1,944 s each on 32 vCPUs (AMD EPYC, Intel Xeon).", "RPBE phonons and phonon-limited resistivity, in the DFT code, 2 runs (6 atoms): 1,134 to 2,169 s each on 32 vCPUs (AMD EPYC, Intel Xeon).", "r²SCAN with spin–orbit coupling phonons and phonon-limited resistivity, in the DFT code (6 atoms): 11,226 s on 32 vCPUs (AMD EPYC).", "r²SCAN phonons and phonon-limited resistivity, in the DFT code (6 atoms): 162 s on one H100.", "phonons and phonon-limited resistivity in the DFT code, with no result as it passed its time limit: 43,204 s on 32 vCPUs (Intel Xeon).", "r²SCAN with spin–orbit coupling phonons and phonon-limited resistivity, in the DFT code (6 atoms): 560 s on one H100."]}